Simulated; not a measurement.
{"series": "Pb adatoms on Si(100), with different endings", "what_changes": "the surface's ending", "about": "These values are gathered from the members' own records, and the series may have further members that aren't given here. A pair of members is compared in the methods that have both. The methods disagree on it if two put it in opposite orders, each by more than any stated margin, and it's otherwise too close to tell if one is within that margin. Signs are counted likewise. A percentage is null where the mean size is within the margin. Agreement between methods doesn't show that they're right.", "quantities": [{"quantity": "barrier for hopping, in the easiest direction, in eV"}, {"quantity": "adsorption energy, in eV", "methods_and_checks": ["Plane-wave PAW in the DFT code. Sites and paths were searched on a learned potential that was corrected to each member's first method, and were converged in every semilocal one, while any hybrid's values are single points. An adsorption energy is from the clean slab and the free atom, and is negative where the atom binds. Against 26 measured adsorption energies of metal atoms, nearly all on metals, r²SCAN+rVV10's median error is 26% (0.53 eV; always guessing the measured median gives 15%), and it binds too strongly in 21. That misses our mark of 10%."], "members": [{"member": "Si(100)-(2×1), with one Cl on each dimer atom", "note": "Its own record lists a doubt, and the adatom is only metastable on the surface. A rearranged structure has an adsorption energy of -2.26 eV in r²SCAN+rVV10.", "r²SCAN+rVV10": -1.516, "rev-vdW-DF2": -1.633, "PBEsol": -1.946, "HSE06+D3(BJ)": -1.655}, {"member": "Si(100)-(2×1), with one H on each dimer atom", "note": "Its own record lists a doubt. The search's lowest site opens no bond of the surface's caps. A separate start, with the atom inside one of the surface's bonds to H, ended with one Si–H bond open, 0.52 eV higher in r²SCAN+rVV10. That is only a local minimum, and other such structures, which can be far lower, weren't sought.", "r²SCAN+rVV10": -1.923, "rev-vdW-DF2": -2.001, "PBEsol": -2.066, "HSE06+D3(BJ)": -2.116}, {"member": "Si(100)-(2×1), with one OH and one H on each dimer, and every OH on the same side of the row", "note": "Its own record lists a doubt. The search's lowest site opens no bond of the surface's caps. A separate start, with the atom inside one of the surface's bonds to H, ended with one O–H bond open, 0.11 eV higher in r²SCAN+rVV10. That is only a local minimum, and other such structures, which can be far lower, weren't sought.", "r²SCAN+rVV10": -1.844, "rev-vdW-DF2": -1.917, "PBEsol": -1.941, "HSE06+D3(BJ)": -2.014}, {"member": "bare Si(100), with buckled dimers (p(2×2))", "note": "Its own record lists a doubt.", "r²SCAN+rVV10": -3.252, "rev-vdW-DF2": -3.163, "PBEsol": -3.352, "HSE06+D3(BJ)": -3.313}], "agreement": {"margin": 0.02, "all methods": {"on_each_member's_sign": {"agree": 4, "disagree": 0}, "on_each_pair's_order": {"agree": 5, "disagree": 0, "too_close_to_tell": 1}}, "rev-vdW-DF2 against r²SCAN+rVV10": {"on_each_member's_sign": {"agree": 4, "disagree": 0}, "on_each_pair's_order": {"agree": 6, "disagree": 0}, "mean_difference": -0.0447, "mean_absolute_difference_as_percent_of_the_mean_size": 4.2, "mean_absolute_difference_in_changes_between_members_as_percent_of_their_mean_size": 11.8}, "PBEsol against r²SCAN+rVV10": {"on_each_member's_sign": {"agree": 4, "disagree": 0}, "on_each_pair's_order": {"agree": 5, "disagree": 0, "too_close_to_tell": 1}, "mean_difference": -0.192, "mean_absolute_difference_as_percent_of_the_mean_size": 9.0, "mean_absolute_difference_in_changes_between_members_as_percent_of_their_mean_size": 19.7}, "HSE06+D3(BJ) against r²SCAN+rVV10": {"on_each_member's_sign": {"agree": 4, "disagree": 0}, "on_each_pair's_order": {"agree": 6, "disagree": 0}, "mean_difference": -0.141, "mean_absolute_difference_as_percent_of_the_mean_size": 6.6, "mean_absolute_difference_in_changes_between_members_as_percent_of_their_mean_size": 8.1}}}, {"quantity": "barrier for hopping, in any other direction, in eV"}]}